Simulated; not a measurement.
{"formula": "Na3CrF6", "space_group": "P2_1/c", "property": "lattice thermal conductivity", "of": {"temperature_K": 600}, "method": {"name": "the phonons' Boltzmann equation with three-phonon, four-phonon and isotope scattering but none by spins, and wave-like tunnelling between branches, on forces from r²SCAN+U", "program": "The DFT code, phono3py 4.13 and FourPhonon 1.3, with our own scripts for the force constants", "known_error": "In our tests near 300 K, some in PBEsol, crystals that were too anharmonic for this method or had imaginary modes came out at 0.3 to 4 times the measured value."}, "notes": ["The forces are those of the ferromagnetic state that was calculated, at 0 K. Heat that the spins carry is left out, and so is their scattering of phonons. That scattering would lower the lattice's part, above all where the spins are disordered. In our test at 300 K, MnF₂, MnO and MnTe, and NiO and Fe₂O₃ with a U, came out at 0.7 to 1.4 times their measured conductivities, but Cr₂O₃ at 3.4 times.", "An element's sites are numbered in the order in which the structure lists them.", "Wavevectors q are in the reciprocal axes of the conventional cell.", "The remaining notes are on the crystal's structure and ground state.", "In our tests on five chlorides and bromides, the gap in r²SCAN with a U was up to 1.5 eV too narrow. We have tested no fluoride, whose gap may be several eV too narrow.", "r²SCAN+U can choose the wrong magnetic order, or give one to a crystal that really has none."], "caution": "Some of these results are doubtful; see the notes after them.", "structure": {"cell": {"a": 5.43, "b": 5.697, "c": 9.495, "beta": 124.27}, "sites": [["Na", "2a", 0, 0, 0], ["Na", "4e", 0.2246, 0.0621, 0.7445], ["Cr", "2d", 0.5, 0, 0.5], ["F", "4e", 0.16, 0.1783, 0.4466], ["F", "4e", 0.2591, 0.7216, 0.4272], ["F", "4e", 0.3934, 0.0562, 0.2731]], "relaxed_in": "r²SCAN+U (U = 1 eV on Cr)", "starting_structure": "a measured one from the Crystallography Open Database"}, "values": {"conductivity_W_per_m_K": null}, "ground_state": {"method": "r²SCAN+U", "program": "dft", "energy_above_hull_meV_per_atom": 0, "magnetic_order": "ferromagnetic", "kind_of_order_is_decided_in_this_method": false}, "notes_on_the_results": {"notes": ["The conductivity isn't settled, since in displacements as large as thermal motion's at 600 K the cubic forces are 30.3% of the harmonic ones, and we trust force constants of the lattice at rest only up to 30%. The fitted force constants give no imaginary phonon.", "Its phonons' widths are on average 23.7% of their frequencies, counting none as over 100%, where we trust this perturbation theory only up to 8%. Without four-phonon scattering, whose calculated rates are unsure once they are so high, the mean width would be 11.3%. The solution itself came to 0.97 W/(m K), as a mean over directions. That and the figures below may be far off, and count as no values. In our tests, crystals that were too anharmonic mostly came out at 0.4 to 0.9 times their measured conductivities, but CuI at 4 times. The force constants were fitted to the forces in 70 randomly displaced supercells, with Born charges found by perturbation theory with PBEsol+U, on the crystal as relaxed in that, with a U of 2.8 eV on Cr.", "By direction, the solution came to 0.96 W/(m K) along a, 0.97 along b and 0.96 along c.", "The heat capacity is 3.27 MJ/(m³ K). In displacements as large as classical thermal motion's, the cubic forces are 30% of the harmonic ones. The strongest bonds set that figure, which says little of a loosely held atom. Over all the modes, most of which carry little heat, the phonons' widths are on average 23.7% of their frequencies, and would be 11.3% without four-phonon scattering. Four-phonon collisions make 42% of the scattering of those that carry the heat.", "Half of the heat is carried by phonons below 52 cm⁻¹, and nine tenths below 456, in a spectrum that reaches 612 and whose widest gap runs from 354 to 439. Half is carried by free paths of over 1.7 nm, in modes that hold 0.44% of the heat capacity. Half is carried by phonons that are faster than 2.6 km/s, and half by those that live longer than 0.65 ps. These medians follow whichever modes still carry the heat, so more scattering can raise them.", "By frequency, in steps of 100 cm⁻¹ from zero, the shares of the heat are 65, 13, 9, 3, 1 and 9%. By branch, counted from the lowest at each wavevector, the first 6 carry 21, 22, 17, 1, 1 and 1%, and the other 54 together 36%.", "These are the 8 modes with the largest shares of the heat on this mesh of 315 wavevectors, each with its number of equivalent wavevectors, its frequency, speed and lifetime, and their joint share: branch 3 at q = (0, 1/7, 0), ×2, 48 cm⁻¹, 5.4 km/s, 1.4 ps, 3.5%; branch 1 at q = (0, 1/7, 0), ×2, 24 cm⁻¹, 2.8 km/s, 5.1 ps, 3.3%; branch 3 at q = (1/9, 0, −1/5), ×2, 39 cm⁻¹, 4.9 km/s, 1.9 ps, 3.1%; branch 2 at q = (1/9, 0, 0), ×2, 26 cm⁻¹, 3.1 km/s, 4.5 ps, 3.1%; branch 1 at q = (0, 0, 1/5), ×2, 22 cm⁻¹, 2.7 km/s, 5.9 ps, 3.1%; branch 1 at q = (1/9, 0, −1/5), ×2, 22 cm⁻¹, 3.0 km/s, 4.8 ps, 3.0%; branch 2 at q = (0, 1/7, 1/5), ×4, 39 cm⁻¹, 3.0 km/s, 2.4 ps, 2.9%; branch 3 at q = (0, 0, 1/5), ×2, 45 cm⁻¹, 5.1 km/s, 1.5 ps, 2.9%. The modes nearest Γ also stand for the longer waves that the mesh misses, so their shares, and those of the lowest frequencies, depend on the mesh. The four-phonon rates are sampled at random, so the lifetime and share of a mode that is scattered mostly that way can be far off.", "It would be 28% higher without four-phonon scattering, the same with one isotope of each element, and the same by relaxation times, which treat every collision as resisting the flow. Tunnelling between modes gives 73% of it, or 0.71 W/(m K), which is left out of the shares of the heat above. Our own correction for the longest sound waves, which phono3py's mesh samples poorly, gives 5% of the conductivity. In grains of 100 nm, whose walls scatter every phonon, it is 0.95 W/(m K), or 98% as much. That includes 0.71 W/(m K) of tunnelling, which was calculated again with the walls' scattering added to the modes' widths. Of the heat in those grains, tunnelling aside, half is carried below 58 cm⁻¹ and nine tenths below 468, and the lowest three branches carry 58%. With tunnelling, the conductivity within such a grain is 0.94 W/(m K) along a, 0.96 along b and 0.94 along c. Tunnelling isn't calculated again for the mean values without four-phonon scattering and with one isotope of each element, but is held at 0.71 W/(m K).", "By the fitted force constants, the lowest optical mode at Γ is 76 cm⁻¹, with 55% of its kinetic energy on F (30% on F1 and 16% on F2), 24% on Cr and 21% on Na (18% on Na2); and the lowest mode of the waves that double the cell, at q = (1/2, 0, 0), is 40 cm⁻¹, with 74% of its kinetic energy on F (47% on F1 and 14% on F2) and 26% on Na (21% on Na2). A mode can be low because its atoms are heavy, so these shares needn't show which atom is held most loosely.", "At 600 K its phonons are strongly damped. Heat then also shifts their frequencies, which is left out, and can change the value by a third or more.", "A separate calculation of its harmonic spectrum, by frozen waves, found no imaginary mode at its own wavevectors.", "The remaining notes are on the crystal's structure and ground state.", "The magnetic order is undecided, since the lowest states are too close to rank with confidence.", "The gap depends on the order: in r²SCAN+U and on the same k-points, another state, with opposed spins and no net moment, has a gap that is 0.07 eV wider."]}, "run_times": {"this_property": ["Drawing of randomly displaced supercells: 2 s on 4 vCPUs (Intel Xeon).", "r²SCAN+U single point, 74 runs (spin-polarised): from 13 s (60 atoms, 6 k-points) to 45 s (100 atoms, 2×2×2 k-mesh) on 16 vCPUs (AMD EPYC), summing to 27 min.", "PBEsol+U single point (20 atoms, 36 k-points, spin-polarised): 14 s on 4 vCPUs (AMD EPYC).", "PBEsol+U single point (20 atoms, 150 k-points, spin-polarised): 12 s on 16 vCPUs (AMD EPYC).", "PBEsol+U relaxation (20 atoms, 36 k-points, spin-polarised, 5 steps): 13 s on 16 vCPUs (AMD EPYC).", "PBEsol+U single point with band energies, 2 runs (20 atoms, 150 k-points, spin-polarised): 13 s (bands at 12 k-points) and 20 s (bands at 96 k-points) on 16 vCPUs (AMD EPYC).", "PBEsol+U DFPT permittivity and Born charges with their ground state (20 atoms, 36 k-points, further k-points of its own for the field's response, spin-polarised): 32 s on 16 vCPUs (AMD EPYC).", "phono3py and FourPhonon, phonon Boltzmann transport with three-phonon scattering and randomly sampled four-phonon processes, after a fit of force constants to given forces (20 atoms, 315 three-phonon q-points): 6.2 min on 16 vCPUs (AMD EPYC).", "Together these used 9.2 vCPU-hours."]}}